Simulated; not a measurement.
{"formula": "CaSe", "space_group": "Fm-3m", "property": "surface energy and band edges", "of": {"face": "(1 1 0)", "termination": "CaSe, with CaSe at 2.09 Å beneath it as cut"}, "method": {"name": "r²SCAN+rVV10 on a slab, with HSE06 for the band edges that are marked so", "program": "dft", "known_error": "In our tests on ten faces, ionisation energies were on average 0.4 eV off in HSE06 and 0.8 in r²SCAN, and up to 1.1 and 1.7 too low (MgO), and seven faces' affinities 0.3 and 0.4 eV off on average, and up to 0.9 and 1.2; the surface energy is untested."}, "notes": ["The band edges are the crystal's own, and leave out the face's states in the gap.", "The cut breaks 16.2 Ca–Se (2.95 Å) bonds per nm², for the two new faces together.", "The slab is bare and stoichiometric. A learned potential (PET-OMat) chose its cut and starting positions, from which r²SCAN+rVV10 relaxed it, with its middle held. A reconstruction may have been missed.", "The remaining notes are on the crystal's structure and ground state.", "The gap in r²SCAN+rVV10 is typically 20 to 30% too narrow, by our tests."], "values": {"surface_energy_J_per_m2": 1.03, "ionisation_energy_eV": 5.02, "electron_affinity_eV": 2.57, "ionisation_energy_hse06_eV": 5.27, "electron_affinity_hse06_eV": 2.3, "gap_at_face_eV": 2.02, "filled_surface_states_above_valence_top_eV": 0.43, "tensile_surface_stress_averaged_over_directions_N_per_m": 0.6, "outer_atoms_move_out_from_slab_middle_A": {"Ca": -0.19, "Se": 0.04}}, "measured": ["Measured on CaSe (Fm-3m): electron affinity 2.32 eV (temperature dependence of conductivity and thermionic emission)."], "structure": {"cell": {"a": 5.908}, "sites": [["Ca", "4a", 0, 0, 0], ["Se", "4b", 0.5, 0.5, 0.5]], "relaxed_in": "r²SCAN+rVV10", "starting_structure": "a measured one from the Crystallography Open Database", "slab": {"atoms": 20, "thickness_A": 20.9, "surface_cell": {"a": 4.18, "b": 5.91, "gamma": 90.0}}}, "ground_state": {"method": "r²SCAN+rVV10", "program": "dft", "energy_above_hull_meV_per_atom": 0, "magnetic_order": "none"}, "notes_on_the_results": {"notes": ["Another cut of this face gives 0.84 J/m²."]}, "run_times": {"this_property": ["The learned potential PET-OMat, first guess at the structure, which DFT may not use (2 atoms): 11 s on 4 vCPUs (AMD EPYC).", "The learned potential PET-OMat, screening and relaxations of candidate slabs, 3 runs (at most 128 atoms): from 19 s (1 face) to 71 s (7 faces) on 16 vCPUs (AMD EPYC), summing to 2.0 min.", "r²SCAN+rVV10 relaxation in a fixed cell, 3 runs (cell with vacuum): from 7 s (10 atoms, 16 k-points, 3 steps) to 16 s (14 atoms, 12 k-points, 5 steps) on 4 vCPUs (AMD EPYC), summing to 31 s.", "r²SCAN+rVV10 relaxation in a fixed cell, 7 runs (cell with vacuum): from 15 s (20 atoms, 12 k-points, 5 steps) to 77 s (64 atoms, 6 k-points, 4 steps) on 16 vCPUs, summing to 4.3 min.", "r²SCAN+rVV10 single point, 13 runs: from 3 s (2 atoms, 225 k-points) to 20 s (20 atoms, 20 k-points, cell with vacuum) on 4 vCPUs, summing to 1.8 min.", "r²SCAN+rVV10 single point, 7 runs (cell with vacuum): from 17 s (24 atoms, 16 k-points) to 83 s (64 atoms, 8 k-points) on 16 vCPUs (Intel Xeon), summing to 4.2 min.", "r²SCAN+rVV10 single point with band energies, 5 runs (cell with vacuum): from 14 s (14 atoms, 25 k-points, bands at 23 k-points) to 3.9 min (64 atoms, 8 k-points, bands at 18 k-points) on 16 vCPUs (Intel Xeon), summing to 8.3 min.", "r²SCAN+rVV10 single point with band energies, 2 runs (2 atoms, bands at 1 k-point): 3 s (6×6×6 k-mesh) and 3 s (5×5×5 k-mesh) on 4 vCPUs (AMD EPYC).", "HSE06 single point, 6 runs: from 6 s (2 atoms, 6×6×6 k-mesh) to 5.0 min (48 atoms, 3 k-points, cell with vacuum) on 16 vCPUs, summing to 7.4 min.", "Together these used 7.2 vCPU-hours.", "These runs were for 5 cuts of its faces together."]}}